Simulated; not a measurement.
{"formula": "RbAgGa2Cl8", "space_group": "P-3", "property": "Bader charges", "method": {"name": "r²SCAN+rVV10, with Bader's analysis of the density", "program": "our DFT code", "known_error": "In our tests on over 100 crystals, our DFT code's and VASP's mean charges of an element differed by 0.01 e in the median, and by about 0.3 e at most, in perchlorates, where our DFT code's match a calculation with all the electrons."}, "notes": ["A Bader charge is not an oxidation state: in a salt it's usually smaller, and in an alloy it also counts how the atoms share the space.", "Our own script averages the atoms' charges, and gives any maximum of the density on a bond between two like atoms of a non-metal or metalloid to those atoms.", "The remaining notes are on the crystal's structure and ground state.", "r²SCAN+rVV10 puts Cu's and Ag's filled d levels too high, so such a compound's gap is typically 1 to 2 eV too narrow, and can close."], "structure": {"cell": {"a": 6.319, "c": 9.174}, "sites": [["Rb", "1a", 0, 0, 0], ["Ag", "1b", 0, 0, 0.5], ["Ga", "2d", "1/3", "2/3", 0.2473], ["Cl", "2d", "1/3", "2/3", 0.0093], ["Cl", "6g", -0.0002, 0.3407, 0.3192]], "relaxed_in": "r²SCAN+rVV10", "starting_structure": "a calculated one from the Alexandria database"}, "values": {"mean_charges_e": {"Rb": 0.89, "Ag": 0.65, "Ga": 1.64, "Cl": -0.6}, "mean_basin_volumes_Å3": {"Rb": 29.4, "Ag": 19.1, "Ga": 11.0, "Cl": 30.8}}, "ground_state": {"method": "r²SCAN+rVV10", "program": "our DFT code", "energy_above_hull_meV_per_atom": 0, "magnetic_order": "none"}, "run_times": {"this_property": ["Our DFT code, r²SCAN+rVV10 single point with Bader charges (12 atoms, 150 k-points): 16 s on 16 vCPUs (Intel Xeon)."]}}